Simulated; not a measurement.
{"formula": "AgNb3O8", "space_group": "Ibam", "property": "point defect", "of": {"defect": "W on Nb's site", "site": ["Nb", "8j", 0.245, 0.2338, 0]}, "method": {"name": "HSE06 supercell at one k-point, with the atoms held where r²SCAN left them after a search in PBEsol, and corrected for its size", "program": "VASP 6.6.1, with our DFT code for the band gap and the permittivities, and pydefect 0.10.1 for the correction", "known_error": "Twenty donors' levels were 0.13 eV from measured ones on average, but the eight deeper than 0.1 eV were 0.3 off and the worst 1.2."}, "notes": ["Where W has a partly filled d or f shell, its levels are less sure, since its structures and spins are r²SCAN's, and a hybrid too can misplace such a shell.", "Only the nearest neighbours are listed, so longer bonds may be left out.", "In such a compound of Nb, HSE06's gap may be too wide as well as too narrow, and the levels' depths err with it.", "The remaining notes are on the crystal's structure and ground state.", "The measured crystal that matches it was made under high pressure, and may be only metastable at normal pressure.", "A real form can lie above another if it is made at high pressure or temperature. DFT can also misrank two forms, as r²SCAN puts rutile above anatase, and hcp Co above bcc.", "r²SCAN puts Cu's and Ag's filled d levels too high, so such a compound's gap is typically 0.8 to 1.5 eV too narrow, and can close."], "caution": "Some of these results are doubtful; see the notes after them.", "values": {"host_band_gap_eV": 3.04, "stable_charges": [1, 0], "transition_levels": [{"charges": "+1/0", "above_valence_band_eV": 2.51, "below_conduction_band_eV": 0.53}]}, "structure": {"cell": {"a": 7.399, "b": 10.355, "c": 7.049}, "sites": [["Ag", "4a", 0, 0, 0.25], ["Nb", "4b", 0.5, 0, 0.25], ["Nb", "8j", 0.245, 0.2338, 0], ["O", "8j", 0.0125, 0.1682, 0], ["O", "8j", 0.1094, 0.5746, 0], ["O", "16k", 0.1925, 0.3581, 0.1994]], "relaxed_in": "r²SCAN", "starting_structure": "a measured one from the Crystallography Open Database"}, "ground_state": {"method": "r²SCAN", "program": "our DFT code", "energy_above_hull_meV_per_atom": 9, "magnetic_order": "none"}, "notes_on_the_results": {"notes": ["Charges from +1 to −1 were calculated, in a supercell of 96 atoms whose images lie 10.2 Å apart. There, at one k-point, VASP relaxed nine defect structures with PBEsol, and then, with r²SCAN, the best at each charge that the defect held. A relaxation stops, often at its first step in the second functional, once it is predicted to gain under 4 meV more in the first or 8 meV in the second, and that gain is counted. One that runs out of steps may have up to 50 meV left. The size correction (after Kumagai and Oba) uses a static permittivity of 24 to 75 by axis. Of two sites it is on the one that is lowest at a charge of +1, by 0.03 eV in PBEsol. Its other charges were started only there, and on another site its levels may differ.", "VASP then ran HSE06 on four of the defect's structures and on the perfect cell, with the atoms held. Those are the states that were stable in r²SCAN or might become so, and the hybrid hasn't tested any other charge. The valence-band top is the perfect cell's highest level, moved by r²SCAN's step from its k-point to the true top, and the gap of 3.0 eV is HSE06's by our DFT code.", "As the Fermi level rises through the gap, the defect's charge goes from +1 to 0. (+1/0) lies 2.51 eV above the valence-band top and 0.53 eV below the conduction-band bottom. No negative state was found to be stable in the gap (though the crossing (0/−1) lies only 0.03 eV inside the conduction band).", "Counting from the valence-band top, the study from r²SCAN's energies, in the same gap, has (+1/0) at 2.56 eV.", "At a charge of +1, it has 5 O at 1.80 to 2.08 Å, where Nb had 5 O at 1.85 to 2.22 Å. At a charge of 0, with one unpaired electron and 60% of the atoms' spin on one W, it has 5 O at 1.88 to 2.07 Å, where Nb had 5 O at 1.85 to 2.22 Å.", "At a charge of −1, HSE06 leaves a force of 0.7 eV/Å, net of any in the perfect cell, on an atom of a localised state that misses being stable by 0.03 eV, so that state might gain up to some tenths of an eV by relaxing.", "The remaining notes are on the crystal's structure and ground state.", "The crystal lies 9 meV per atom above another structure of this formula, one built by analogy with a form of AgTa₃O₈, in space group P2_1/c."]}, "run_times": {"this_property": ["Our DFT code, r²SCAN single point (24 atoms, 45 k-points): 9 s on 4 vCPUs (Intel Xeon).", "Our DFT code, HSE06 single point with band energies (24 atoms, 45 k-points, bands at 2 k-points): 2.2 min on 16 vCPUs (Intel Xeon).", "Our DFT code, r²SCAN single point with band energies (24 atoms, 4×4×4 k-mesh, bands at 4 k-points): 19 s on 4 vCPUs (Intel Xeon).", "Our DFT code, r²SCAN DFPT Γ-point phonons, permittivity and Born charges with their ground state (24 atoms, 72 k-points, 192-point k-mesh for the field's response in a reduced basis): 39 min on 16 vCPUs (Intel Xeon).", "pydefect, finite-size charge corrections, 17 runs: 3 to 8 s each on 4 vCPUs (AMD EPYC), summing to 71 s.", "Its runs, timed or not, include those on the perfect crystal, and the semilocal search for the defect's structures."]}}